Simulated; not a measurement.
{"formula": "Np3CmO8", "space_group": "R-3m", "property": "effective masses", "method": {"name": "r²SCAN without spin–orbit coupling or phonons, as the bare bands' conductivity masses, averaged over each edge's carriers at 300 K", "program": "The DFT code and BoltzTraP2 26.3.1"}, "notes": ["A carrier's mass is the harmonic mean over directions.", "The distance to the next band is the least at one k-point, among the states within 0.1 eV of the edge.", "The masses are averaged over magnetic domains.", "A density-of-states mass is that of one band with both spins which would hold as many carriers.", "The moments are held in their order, which a real crystal may have lost at 300 K. Another order, even of nearly the same energy, can halve or double a heavy mass.", "Values are capped at 50 mₑ. A heavier mass is only rough, and the interpolation's noise can make it far too light.", "In reality an actinide's 5f bands are much changed by spin–orbit coupling and by correlation, which are left out, so the figures for any edge that is made of them are only a rough guide.", "The remaining notes are on the crystal's structure and ground state.", "Nearly all the compounds of Cm from which the hull is built are copies of like elements' compounds, so a missing competing phase is likelier than usual.", "A partly filled 5f shell has several states in r²SCAN, and a calculation can end in one that is up to 0.1 eV per atom above the lowest, with another gap and another ranking of the magnetic orders.", "The ground state's moments on neptunium are the spins alone, without the orbital moments that spin–orbit coupling brings. The real moments on neptunium, and their order, may be quite different, or they may vanish.", "r²SCAN puts the filled 5f levels of neptunium too high and the empty ones too low, so the real gap may be much wider than r²SCAN's, as it was by 1.5 to 2 eV in our tests of three dioxides.", "The ground state's two gaps alone don't show whether spin–orbit coupling has inverted the bands.", "r²SCAN can choose the wrong magnetic order, or give one to a crystal that really has none."], "caution": "Some of these results are doubtful; see the notes after them.", "structure": {"cell": {"a": 3.868, "c": 37.002}, "sites": [["Np", "3a", 0, 0, 0], ["Np", "6c", 0, 0, 0.2501], ["Cm", "3b", 0, 0, 0.5], ["O", "6c", 0, 0, 0.0617], ["O", "6c", 0, 0, 0.1917], ["O", "6c", 0, 0, 0.3125], ["O", "6c", 0, 0, 0.4328]], "relaxed_in": "r²SCAN", "starting_structure": "a guess, made by putting other elements into another crystal's structure, with its cell estimated from like compounds, by learned potentials and a fit to DFT's volumes"}, "values": {"electron_mass_mₑ": 4.6, "electron_masses_by_direction_mₑ": {"in the ab plane": 4.2, "along c": 5.3}, "electron_density_of_states_mass_mₑ": 4.5, "effective_density_of_conduction_states_at_300_K_per_cm3": 2.4e+20, "distance_to_the_next_conduction_band_of_its_spin_eV": 0.0, "distance_to_the_conduction_bottom_of_the_other_spin_eV": 1.18, "hole_mass_mₑ": 7.8, "hole_masses_by_direction_mₑ": {"in the ab plane": 5.4, "along c": "over 50"}, "hole_density_of_states_mass_mₑ": 3.5, "effective_density_of_valence_states_at_300_K_per_cm3": 1.6e+20, "distance_to_the_next_valence_band_of_its_spin_eV": 0.01, "distance_to_the_valence_top_of_the_other_spin_eV": 2.05}, "ground_state": {"method": "r²SCAN", "program": "dft", "energy_above_hull_meV_per_atom": 15, "magnetic_order": "ferromagnetic"}, "notes_on_the_results": {"notes": ["Holes: 5.39 mₑ in the ab plane and 63 along c, with a harmonic mean of 7.75. Their density-of-states mass, that of one band with both spins which would hold as many carriers as all their valleys do, is 3.49 mₑ. At the edge's own wavevector, the next band of its spin lies 0.08 eV lower. Among the states within 0.1 eV of the edge, that vertical distance falls to about 0.01 eV. The other spin's edge lies about 2.05 eV lower.", "The gap of these bands, 0.20 eV, is well under HSE06's, 1.63, so their edges may be other states than the real ones, or have other shapes.", "The magnetic cell is twice as large as the crystal's primitive cell. That folds the bands, so the next band can be the same one, brought from another wavevector.", "The remaining notes are on the crystal's structure and ground state.", "The crystal lies 15 meV per atom above another structure of this formula, one built by analogy in space group Cmmm.", "A distortion to a lower symmetry strains the crystal by up to 0.9% and shifts atoms by up to 0.07 Å, which is averaged out in the structure that is given."], "on_the_method": {"known_error": "We have no test on magnets or on bands as narrow as its electrons' and holes', whose masses depend strongly on the functional, and whose real carriers often hop as small polarons."}}, "run_times": {"this_property": ["r²SCAN single point with band energies, 7 runs (24 atoms, 140 k-points, spin-polarised): from 2.4 min (bands at 248 k-points) to 4.3 min (bands at 294 k-points) on 16 vCPUs, summing to 23 min.", "BoltzTraP2, band interpolation and Boltzmann transport (24 atoms, 18 bands, 558 irreducible k-points): 7 s on 4 vCPUs (AMD EPYC).", "Together these used 6.1 vCPU-hours."]}}